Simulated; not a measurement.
{"material": "K₀.₅Na₀.₅Ta₀.₇₅Sb₀.₂₅O₃/Sr₀.₅Pb₀.₅Hf₀.₅Ge₀.₅O₃ on NdGaO₃(001)", "family": "junctions of perovskite oxides", "design": {"substrate": "NdGaO3", "face": "001", "first": "K0.5Na0.5Ta0.75Sb0.25O3", "second": "Sr0.5Pb0.5Hf0.5Ge0.5O3"}, "junction": "K₀.₅Na₀.₅Ta₀.₇₅Sb₀.₂₅O₃/Sr₀.₅Pb₀.₅Hf₀.₅Ge₀.₅O₃ on NdGaO₃(001)", "structure": "perovskite", "substrate": "NdGaO₃", "face": "(001)", "method": {"program": "dft", "version": "0.2.0 for most permittivities and relaxations of superlattices", "settings": "PAW at 520 eV. Each layer is relaxed in r²SCAN as a strained bulk crystal. Its band edges are those of a dielectric-dependent hybrid, which is PBE0 with its share of exact exchange set once to the inverse of the layer's electronic permittivity in r²SCAN. r²SCAN adds the shifts from a finer k-mesh and from spin–orbit coupling. The potentials at the atoms of an r²SCAN superlattice line up the two layers, whose middles are held while the interfaces relax, and the barriers are the mean of its two interfaces'."}, "check_against_measurements": {"summary": "The barrier for holes was compared with five measured junctions (Schafranek et al., 2011; Treske et al., 2015; Baniecki et al., 2017; Kim et al., 2019; Hoffmann et al., 2026), which are too few for a verdict. Two of the five are photoemission values that their authors think 0.3 and 0.4 eV too small, and two more junctions were left out since laboratories disagree. Its mean error was 0.58 eV in a value, more than the measured values' mean size of 0.34 eV, and 0.43 eV in a change between two junctions, which beats predicting no change (0.73 eV) only through one of the five. Two barriers calculated as 1.1 eV were measured as 0.16 and 0.30 eV, and one calculated as −0.54 eV as 0.15 eV. HSE06, which hadn't been chosen beforehand, did better on the same five, with 0.37 eV in a value and 0.16 eV in a change. The barrier for electrons did worse than predicting no change, with a mean error of 1.2 eV on six junctions, whose values were derived from valence offsets and gaps, or from tunnelling fits that their authors call underestimates (Kim et al., 2017 and 2019; Cho et al., 2021). Alloys and the gaps are unchecked.", "properties": {"barrier for holes": {"bar": "missed, with too few cases, an error in a change of 0.43 eV, against a bar of 0.35 and 0.73 for predicting no change, and an error in a value of 0.58 eV, against a bar of 0.17", "least_change_taken_as_resolved": "0.75 eV"}}, "failed": {"barrier for electrons": "an error in a change of 0.83 eV, against a bar of 0.13 and 0.27 for predicting no change"}}, "warnings": "An alloy is one small ordered cell, the interfaces are undoped, and the atoms don't vibrate. Whether a layer could be grown, or would relax its strain, separate or take another structure, is untested. Each bulk layer keeps a centre of inversion, so a ferroelectric is calculated unpolarised. The superlattice's free planes can polarise. In five junctions with a titanate, barring their moves in the plane changed the r²SCAN line-up by up to 0.05 eV. Relaxed in the DFT code's r²SCAN, eleven alloys' lattice constants lay from 0.1% below to 0.8% above the interpolated ones, so an alloy's strains can be out by that much. Two B cations in equal amounts are in rock-salt order, whose gap may be far from a random alloy's. The layers share an AO plane at one interface and a BO₂ plane at the other, and the barriers are the mean of the two. Those planes leave no charge even where the cations' valences differ, so any electron gas is left out.", "definitions": "The barrier for electrons is the second layer's conduction edge less the first's, and that for holes is the first's valence edge less the second's. Of the four methods, the last is the result, and the only one that the check against measurements speaks of. The substrate only sets the lattice in the plane. Strain is positive under tension, against a lattice that in an alloy is interpolated linearly between calculated ones.", "barriers_from_the_first_layer_into_the_second_eV": {"r²SCAN": {"electrons": 1.95, "holes": -1.033}, "HSE06": {"electrons": 1.827, "holes": -1.311}, "dielectric-dependent hybrid": {"electrons": 1.754, "holes": -1.408}, "that hybrid with spin–orbit coupling": {"electrons": 0.916, "holes": -1.419}}, "calculated_alignment": "staggered (type II)", "layers": [{"material": "K₀.₅Na₀.₅Ta₀.₇₅Sb₀.₂₅O₃", "is_an_ordered_model_of_an_alloy": true, "strains_along_the_cell_vectors_in_the_plane_percent": [-1.51, -1.51], "principal_strains_in_the_plane_percent": [-1.51, -1.51], "strain_along_the_growth_percent": 1.37, "mean_bonds_A": {"Ta–O": 1.969, "Sb–O": 1.964}, "mean_B_O_B_angles_degrees": {"in the plane": 164.3, "across the plane": 170.0}, "electronic_permittivity_r2scan": 4.4, "share_of_exact_exchange": 0.227, "orbitals_of_the_edges_r2scan": {"valence": {"O 2p": 0.996}, "conduction": {"Ta 5d": 0.996}}, "gap_eV": {"r²SCAN": 3.076, "HSE06": 4.075, "dielectric-dependent hybrid": 4.62, "that hybrid with spin–orbit coupling": 4.578}, "structure_before_relaxing_A": {"symbols": ["O", "O", "O", "O", "O", "O", "O", "O", "O", "O", "O", "O", "Ta", "Ta", "Ta", "Sb", "K", "Na", "K", "Na"], "cell": [[5.47, 0.0, 0.0], [0.0, 5.47, 0.0], [0.0, 0.0, 7.927154]], "positions": [[1.23075, 1.50425, -0.198167], [3.96575, 1.23075, 0.198167], [1.50425, 4.23925, -0.198167], [4.23925, 3.96575, 0.198167], [0.273516, 0.0, 1.981789], [2.461484, 2.735, 1.981789], [1.23075, 1.50425, 4.161745], [3.96575, 1.23075, 3.76541], [1.50425, 4.23925, 4.161745], [4.23925, 3.96575, 3.76541], [-0.273516, 0.0, 5.945366], [3.008516, 2.735, 5.945366], [0.0, 0.0, 0.0], [2.735, 2.735, 0.0], [0.0, 0.0, 3.963577], [2.735, 2.735, 3.963577], [2.735, 0.0, 1.981789], [0.0, 2.735, 1.981789], [2.735, 0.0, 5.945366], [0.0, 2.735, 5.945366]]}, "structure_after_relaxing_A": {"symbols": ["O", "O", "O", "O", "O", "O", "O", "O", "O", "O", "O", "O", "Ta", "Ta", "Ta", "Sb", "K", "Na", "K", "Na"], "cell": [[5.47, 0.0, 0.0], [0.0, 5.47, 0.0], [0.003021, -0.001096, 7.962388]], "positions": [[1.172269, 1.56482, 7.789762], [3.932108, 1.197138, 0.010336], [1.540914, 4.271766, 7.952052], [4.300752, 3.904084, 0.172627], [0.093227, 0.136322, 1.990875], [2.571965, 2.649459, 1.990092], [1.20265, 1.541699, 4.163329], [3.965918, 1.231124, 3.971756], [1.507103, 4.23778, 3.990632], [4.270372, 3.927206, 3.799059], [5.379794, -0.137418, 5.971513], [2.901057, 2.819446, 5.972297], [0.0, -0.0, 0.0], [2.735, 2.735, 0.0], [0.001511, -0.000548, 3.981194], [2.736511, 2.734452, 3.981194], [2.765575, -0.036112, 1.996196], [0.037625, 2.69743, 1.986316], [2.707447, 0.035016, 5.966193], [-0.034603, 2.771475, 5.976072]]}}, {"material": "Sr₀.₅Pb₀.₅Hf₀.₅Ge₀.₅O₃", "is_an_ordered_model_of_an_alloy": true, "strains_along_the_cell_vectors_in_the_plane_percent": [-2.34, -2.34], "principal_strains_in_the_plane_percent": [-2.34, -2.34], "strain_along_the_growth_percent": 2.27, "mean_bonds_A": {"Hf–O": 2.057, "Ge–O": 1.892}, "mean_B_O_B_angles_degrees": {"in the plane": 165.8, "across the plane": 179.9}, "electronic_permittivity_r2scan": 4.86, "share_of_exact_exchange": 0.206, "orbitals_of_the_edges_r2scan": {"valence": {"O 2p": 0.732, "Pb 6s": 0.262}, "conduction": {"O 2s": 0.129, "O 2p": 0.099, "Hf 6s": 0.01, "Hf 5d": 0.065, "Ge 4p": 0.01, "Sr 4s": 0.006, "Sr 5s": 0.043, "Pb 6p": 0.632}}, "gap_eV": {"r²SCAN": 3.993, "HSE06": 4.591, "dielectric-dependent hybrid": 4.966, "that hybrid with spin–orbit coupling": 4.075}, "structure_before_relaxing_A": {"symbols": ["O", "O", "O", "O", "O", "O", "O", "O", "O", "O", "O", "O", "Hf", "Ge", "Ge", "Hf", "Sr", "Pb", "Sr", "Pb"], "cell": [[5.47, 0.0, 0.0], [0.0, 5.47, 0.0], [0.0, 0.0, 8.033266]], "positions": [[1.23075, 1.50425, -0.200857], [3.96575, 1.23075, 0.200857], [1.50425, 4.23925, -0.200857], [4.23925, 3.96575, 0.200857], [0.273465, 0.0, 2.008316], [2.461535, 2.735, 2.008316], [1.50425, 1.23075, 4.21749], [4.23925, 1.50425, 3.815776], [1.23075, 3.96575, 4.21749], [3.96575, 4.23925, 3.815776], [-0.273465, 0.0, 6.024949], [3.008465, 2.735, 6.024949], [0.0, 0.0, 0.0], [2.735, 2.735, 0.0], [0.0, 0.0, 4.016633], [2.735, 2.735, 4.016633], [2.735, 0.0, 2.008316], [0.0, 2.735, 2.008316], [2.735, 0.0, 6.024949], [0.0, 2.735, 6.024949]]}, "structure_after_relaxing_A": {"symbols": ["O", "O", "O", "O", "O", "O", "O", "O", "O", "O", "O", "O", "Hf", "Ge", "Ge", "Hf", "Sr", "Pb", "Sr", "Pb"], "cell": [[5.47, 0.0, 0.0], [0.0, 5.47, 0.0], [-0.000634, -0.001632, 8.099464]], "positions": [[1.275387, 1.584489, 8.098771], [3.854373, 1.244754, 0.001831], [1.614994, 4.223615, 8.097633], [4.19398, 3.883879, 0.000693], [0.001419, -0.002094, 2.094513], [2.732861, 2.735761, 1.955247], [1.490006, 1.118487, 4.050146], [4.320903, 1.458249, 4.047623], [1.148463, 4.010119, 4.051841], [3.979361, 4.349881, 4.049318], [5.467947, 0.000462, 6.004951], [2.736505, 2.732607, 6.144217], [-0.0, 0.0, -0.0], [2.735, 2.735, -0.0], [-0.000317, -0.000816, 4.049732], [2.734683, 2.734184, 4.049732], [2.735085, -0.000414, 2.024917], [0.000357, 2.735463, 2.024878], [2.734281, -0.001218, 6.074547], [-0.000991, 2.732905, 6.074586]]}}], "superlattice": {"thicknesses_A": {"K₀.₅Na₀.₅Ta₀.₇₅Sb₀.₂₅O₃": 21.9, "Sr₀.₅Pb₀.₅Hf₀.₅Ge₀.₅O₃": 26.3}, "atoms_held": [1, 3, 6, 8, 11, 14, 17, 20, 23, 26, 29, 31, 34, 36, 39, 42, 45, 48, 51, 53, 56, 59, 63, 66, 70, 73, 76, 79, 82, 85, 89, 92, 95, 98, 102, 105, 108, 111, 115, 118], "structure_before_relaxing_A": {"symbols": ["O", "O", "O", "O", "O", "O", "O", "O", "O", "O", "O", "O", "O", "O", "O", "O", "O", "O", "O", "O", "O", "O", "O", "O", "O", "O", "O", "O", "O", "O", "O", "O", "O", "Ta", "Ta", "Ta", "Ta", "Ta", "Ta", "Ta", "Ta", "Sb", "Sb", "Sb", "K", "K", "K", "Na", "Na", "Na", "K", "K", "Na", "Na", "Na", "O", "O", "O", "O", "O", "O", "O", "O", "O", "O", "O", "O", "O", "O", "O", "O", "O", "O", "O", "O", "O", "O", "O", "O", "O", "O", "O", "O", "O", "O", "O", "O", "O", "O", "O", "O", "O", "O", "O", "Hf", "Hf", "Hf", "Ge", "Ge", "Ge", "Ge", "Ge", "Ge", "Ge", "Hf", "Hf", "Hf", "Sr", "Sr", "Sr", "Pb", "Pb", "Pb", "Sr", "Sr", "Sr", "Sr", "Pb", "Pb", "Pb"], "cell": [[5.47, 0.0, 0.0], [0.0, 5.47, 0.0], [0.006247, -0.008318, 48.219825]], "positions": [[1.175495, 1.557598, 48.047199], [1.172269, 1.56482, 7.789762], [1.17529, 1.563724, 15.75215], [3.935129, 1.196042, 7.972724], [3.93815, 1.194946, 15.935112], [1.54414, 4.264544, 48.209489], [1.540914, 4.271766, 7.952052], [1.543935, 4.27067, 15.91444], [4.303773, 3.902988, 8.135015], [4.306794, 3.901892, 16.097403], [0.093227, 0.136322, 1.990875], [0.096248, 0.135226, 9.953263], [0.099269, 0.13413, 17.915651], [2.571965, 2.649459, 1.990092], [2.574986, 2.648363, 9.95248], [2.578007, 2.647267, 17.914868], [1.20265, 1.541699, 4.163329], [1.205671, 1.540603, 12.125717], [1.208692, 1.539507, 20.088105], [3.965918, 1.231124, 3.971756], [3.968939, 1.230028, 11.934144], [3.97196, 1.228932, 19.896532], [1.507103, 4.23778, 3.990632], [1.510124, 4.236684, 11.95302], [1.513145, 4.235588, 19.915408], [4.270372, 3.927206, 3.799059], [4.273393, 3.92611, 11.761447], [4.276414, 3.925014, 19.723835], [5.379794, 5.332582, 5.971513], [5.382815, 5.331486, 13.933901], [2.901057, 2.819446, 5.972297], [2.904078, 2.81835, 13.934685], [2.907099, 2.817254, 21.897073], [-0.0, -0.0, -0.0], [0.003021, -0.001096, 7.962388], [0.006042, -0.002192, 15.924776], [2.738021, 2.733904, 7.962388], [2.741042, 2.732808, 15.924776], [0.001511, -0.000548, 3.981194], [0.004532, -0.001644, 11.943582], [0.007553, -0.00274, 19.90597], [2.736511, 2.734452, 3.981194], [2.739532, 2.733356, 11.943582], [2.742553, 2.73226, 19.90597], [2.765575, 5.433888, 1.996196], [2.768596, 5.432792, 9.958584], [2.771617, 5.431696, 17.920972], [0.037625, 2.69743, 1.986316], [0.040646, 2.696334, 9.948704], [0.043667, 2.695238, 17.911092], [2.707447, 0.035016, 5.966193], [2.710468, 0.03392, 13.928581], [5.435397, 2.771475, 5.976072], [5.438418, 2.770379, 13.93846], [5.441439, 2.769283, 21.900848], [1.28417, 1.582699, 23.92074], [1.283536, 1.581067, 32.020204], [1.282902, 1.579435, 40.119668], [3.862522, 1.241332, 23.923264], [3.861888, 1.2397, 32.022728], [3.861254, 1.238068, 40.122192], [3.854373, 1.244754, 0.001831], [1.623777, 4.221825, 23.919602], [1.623143, 4.220193, 32.019066], [1.622509, 4.218561, 40.11853], [4.202129, 3.880457, 23.922126], [4.201495, 3.878825, 32.02159], [4.200861, 3.877193, 40.121054], [4.19398, 3.883879, 0.000693], [0.009568, 5.464484, 26.015946], [0.008934, 5.462852, 34.11541], [0.0083, 5.46122, 42.214874], [2.74101, 2.732339, 25.87668], [2.740376, 2.730707, 33.976144], [2.739742, 2.729075, 42.075608], [1.498155, 1.115065, 27.971579], [1.497521, 1.113433, 36.071043], [1.496887, 1.111801, 44.170507], [4.329052, 1.454827, 27.969056], [4.328418, 1.453195, 36.06852], [4.327784, 1.451563, 44.167984], [1.156612, 4.006697, 27.973274], [1.155978, 4.005065, 36.072738], [1.155344, 4.003433, 44.172202], [3.98751, 4.346459, 27.970751], [3.986876, 4.344827, 36.070215], [3.986242, 4.343195, 44.169679], [0.00673, -0.001328, 21.82692], [0.006096, -0.00296, 29.926384], [0.005462, -0.004592, 38.025848], [5.474828, -0.006224, 46.125312], [2.744654, 2.729185, 30.06565], [2.74402, 2.727553, 38.165114], [2.743386, 2.725921, 46.264578], [0.008149, -0.003422, 23.921433], [0.007515, -0.005054, 32.020897], [0.006881, -0.006686, 40.120361], [2.743149, 2.731578, 23.921433], [2.742515, 2.729946, 32.020897], [2.741881, 2.728314, 40.120361], [2.735, 2.735, -0.0], [0.007832, -0.004238, 27.971165], [0.007198, -0.00587, 36.070629], [0.006564, -0.007502, 44.170093], [2.742832, 2.730762, 27.971165], [2.742198, 2.72913, 36.070629], [2.741564, 2.727498, 44.170093], [2.743234, -0.003836, 25.94635], [2.7426, -0.005468, 34.045814], [2.741966, -0.0071, 42.145278], [0.008506, 2.732041, 25.946311], [0.007872, 2.730409, 34.045775], [0.007238, 2.728777, 42.145239], [2.743064, -0.003008, 21.896516], [2.74243, -0.00464, 29.99598], [2.741796, -0.006272, 38.095444], [2.741162, -0.007904, 46.194908], [0.007158, 2.729483, 29.996019], [0.006524, 2.727851, 38.095483], [5.47589, 2.726219, 46.194947]]}, "structure_after_relaxing_A": {"symbols": ["O", "O", "O", "O", "O", "O", "O", "O", "O", "O", "O", "O", "O", "O", "O", "O", "O", "O", "O", "O", "O", "O", "O", "O", "O", "O", "O", "O", "O", "O", "O", "O", "O", "Ta", "Ta", "Ta", "Ta", "Ta", "Ta", "Ta", "Ta", "Sb", "Sb", "Sb", "K", "K", "K", "Na", "Na", "Na", "K", "K", "Na", "Na", "Na", "O", "O", "O", "O", "O", "O", "O", "O", "O", "O", "O", "O", "O", "O", "O", "O", "O", "O", "O", "O", "O", "O", "O", "O", "O", "O", "O", "O", "O", "O", "O", "O", "O", "O", "O", "O", "O", "O", "O", "Hf", "Hf", "Hf", "Ge", "Ge", "Ge", "Ge", "Ge", "Ge", "Ge", "Hf", "Hf", "Hf", "Sr", "Sr", "Sr", "Pb", "Pb", "Pb", "Sr", "Sr", "Sr", "Sr", "Pb", "Pb", "Pb"], "cell": [[5.47, 0.0, 0.0], [0.0, 5.47, 0.0], [0.006247, -0.008318, 48.219825]], "positions": [[1.3901, 1.396574, 48.120264], [1.172269, 1.56482, 7.789762], [1.179141, 1.562705, 15.743491], [3.935129, 1.196042, 7.972724], [3.942725, 1.203392, 15.93443], [1.427135, 4.083509, 48.165149], [1.540914, 4.271766, 7.952052], [1.536788, 4.266166, 15.915026], [4.303773, 3.902988, 8.135015], [4.300288, 3.909613, 16.104047], [0.059832, 0.069381, 1.975149], [0.096248, 0.135226, 9.953263], [0.107625, 0.160081, 17.908818], [2.606375, 2.680689, 1.942989], [2.574986, 2.648363, 9.95248], [2.562387, 2.644758, 17.92615], [1.199088, 1.54498, 4.101297], [1.205671, 1.540603, 12.125717], [1.179949, 1.567359, 20.119267], [3.962324, 1.212714, 3.950016], [3.968939, 1.230028, 11.934144], [3.889592, 1.135837, 19.936759], [1.526493, 4.250626, 3.972936], [1.510124, 4.236684, 11.95302], [1.612232, 4.32528, 19.962253], [4.295547, 3.90976, 3.828726], [4.273393, 3.92611, 11.761447], [4.346213, 3.865062, 19.666785], [5.391375, 5.345627, 5.967524], [5.382815, 5.331486, 13.933901], [2.881699, 2.804052, 5.958848], [2.904078, 2.81835, 13.934685], [2.947764, 2.851319, 21.883342], [0.007314, -0.005785, 0.039034], [0.003021, -0.001096, 7.962388], [0.006616, -0.000265, 15.919925], [2.738021, 2.733904, 7.962388], [2.740096, 2.733203, 15.928302], [0.003043, -0.009299, 3.99099], [0.004532, -0.001644, 11.943582], [0.008629, -0.012459, 19.899636], [2.744458, 2.732938, 3.930497], [2.739532, 2.733356, 11.943582], [2.753505, 2.733435, 19.927011], [2.752506, 5.447872, 1.927963], [2.768596, 5.432792, 9.958584], [2.777478, 5.42659, 17.902655], [0.057464, 2.713318, 1.925492], [0.040646, 2.696334, 9.948704], [0.054266, 2.677513, 17.876676], [2.710395, 0.033363, 5.95576], [2.710468, 0.03392, 13.928581], [5.439686, 2.764124, 5.951794], [5.438418, 2.770379, 13.93846], [5.423616, 2.773868, 22.068518], [1.32613, 1.550989, 23.738686], [1.283536, 1.581067, 32.020204], [1.275214, 1.585567, 40.127916], [3.899495, 1.300796, 23.940901], [3.861888, 1.2397, 32.022728], [3.854807, 1.232549, 40.137288], [4.054685, 1.368401, -0.033518], [1.574465, 4.184733, 23.907344], [1.623143, 4.220193, 32.019066], [1.626887, 4.222524, 40.132356], [4.134218, 3.947844, 24.0303], [4.201495, 3.878825, 32.02159], [4.203522, 3.871216, 40.146309], [4.10585, 4.039567, 0.0337], [0.069874, 5.507753, 26.01915], [0.008934, 5.462852, 34.11541], [0.022613, 5.473152, 42.234346], [2.645715, 2.676661, 25.873889], [2.740376, 2.730707, 33.976144], [2.72543, 2.717606, 42.105992], [1.507788, 1.102708, 28.019913], [1.497521, 1.113433, 36.071043], [1.481804, 1.118462, 44.239472], [4.334191, 1.454538, 27.958499], [4.328418, 1.453195, 36.06852], [4.315205, 1.435344, 44.203595], [1.151792, 3.99673, 27.971412], [1.155978, 4.005065, 36.072738], [1.163629, 4.016168, 44.212614], [3.989381, 4.341292, 27.921414], [3.986876, 4.344827, 36.070215], [3.994285, 4.335762, 44.181934], [-0.112307, -0.143507, 21.850487], [-0.016522, -0.024939, 29.925158], [0.005462, -0.004592, 38.025848], [5.439146, -0.033306, 46.199626], [2.757489, 2.740153, 30.063619], [2.74402, 2.727553, 38.165114], [2.780978, 2.752925, 46.308429], [-0.000583, 0.005392, 23.93328], [0.007515, -0.005054, 32.020897], [0.006466, -0.006829, 40.130428], [2.735987, 2.743373, 23.922114], [2.742515, 2.729946, 32.020897], [2.739394, 2.726856, 40.135159], [2.738363, 2.725356, 0.052652], [0.014185, -0.004655, 27.969667], [0.007198, -0.00587, 36.070629], [0.003442, -0.010727, 44.195541], [2.738123, 2.72018, 27.966857], [2.742198, 2.72913, 36.070629], [2.742737, 2.727495, 44.21252], [2.747499, -0.013047, 25.940829], [2.7426, -0.005468, 34.045814], [2.7395, -0.007019, 42.174459], [0.015075, 2.736839, 25.919748], [0.007872, 2.730409, 34.045775], [0.008066, 2.726197, 42.169377], [2.720182, 0.040249, 22.022044], [2.748285, -0.013719, 29.995995], [2.741796, -0.006272, 38.095444], [2.74574, -0.013101, 46.250786], [0.004094, 2.730103, 29.987417], [0.006524, 2.727851, 38.095483], [5.476655, 2.720389, 46.2562]]}}, "run_times": ["r²SCAN relaxation of a strained layer in the DFT code, 4 runs (20 atoms): 37 to 97 s each on 16 vCPUs (AMD EPYC, Intel Xeon).", "r²SCAN bands and permittivity of a strained layer in the DFT code, 2 runs (20 atoms): 141 to 212 s each on 16 vCPUs (AMD EPYC, Intel Xeon).", "r²SCAN, HSE06, dielectric-dependent hybrid and spin–orbit levels of a strained layer in the DFT code, 2 runs (20 atoms): 119 to 193 s each on 16 vCPUs (AMD EPYC).", "r²SCAN relaxation of the superlattice (120 atoms): 163 s on 16 vCPUs (AMD EPYC)."]}